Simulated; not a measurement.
{"formula": "K3Lu2As3", "space_group": "P2_1/m", "property": "electric field gradients and quadrupole couplings", "method": {"name": "r²SCAN+rVV10", "program": "dft", "known_error": "In our tests on 74 crystals, 83 quadrupole couplings of various elements lay typically 10% from the measured ones, and within 25% four times in five, though small ones can be far off."}, "notes": ["The gradients are for atoms at rest. Vzz is the tensor's principal value of largest size. A coupling is the size of eQVzz/h, for the isotope's tabulated quadrupole moment Q (Stone, IAEA, INDC(NDS)-0833, 2021). A site's number counts its element's sites in the structure's order.", "Spin–orbit coupling is left out, which can move the gradients at and beside Lu. In our tests it moved some heavy elements' by next to nothing, and Bi's in Bi₂Se₃ by over half."], "caution": "Some of these results are doubtful; see the notes after them.", "values": {"sites": {"K1": {"Vzz_1e21_V_per_m2": -1.23, "asymmetry": 0.29, "isotope": "39K", "quadrupole_coupling_size_MHz": 1.79, "highest_NQR_line_MHz": 0.906}, "K2": {"Vzz_1e21_V_per_m2": 2.52, "asymmetry": 0.98, "isotope": "39K", "quadrupole_coupling_size_MHz": 3.67, "highest_NQR_line_MHz": 2.11}, "K3": {"Vzz_1e21_V_per_m2": -1.39, "asymmetry": 0.08, "isotope": "39K", "quadrupole_coupling_size_MHz": 2.03, "highest_NQR_line_MHz": 1.02}, "Lu": {"Vzz_1e21_V_per_m2": -23.2, "asymmetry": 0.86, "isotope": "175Lu", "quadrupole_coupling_size_MHz": 1954, "highest_NQR_line_MHz": 385}, "As1": {"Vzz_1e21_V_per_m2": 8.35, "asymmetry": 0.59, "Vzz_axis": "at 80° to its shortest bond (to Lu)", "isotope": "75As", "quadrupole_coupling_size_MHz": 62.8, "highest_NQR_line_MHz": 33.2}, "As2": {"Vzz_1e21_V_per_m2": 9.4, "asymmetry": 0.36, "Vzz_axis": "at 77° to its shortest bond (to Lu)", "isotope": "75As", "quadrupole_coupling_size_MHz": 70.7, "highest_NQR_line_MHz": 36.1}, "As3": {"Vzz_1e21_V_per_m2": -2.21, "asymmetry": 0.84, "Vzz_axis": "along b", "isotope": "75As", "quadrupole_coupling_size_MHz": 16.6, "highest_NQR_line_MHz": 9.25}}}, "structure": {"cell": {"a": 7.471, "b": 6.903, "c": 10.988, "beta": 107.67}, "sites": [["K", "2e", 0.0799, 0.25, 0.4158], ["K", "2e", 0.1192, 0.25, 0.0449], ["K", "2e", 0.6523, 0.25, 0.6294], ["Lu", "4f", 0.3848, 0.502, 0.8276], ["As", "2e", 0.1082, 0.25, 0.7208], ["As", "2e", 0.4896, 0.25, 0.3172], ["As", "2e", 0.6551, 0.25, 0.9799]], "relaxed_in": "r²SCAN+rVV10", "starting_structure": "a calculated one from the Open Quantum Materials Database"}, "ground_state": {"method": "r²SCAN+rVV10", "program": "dft", "energy_above_hull_meV_per_atom": 129, "magnetic_order": "none"}, "notes_on_the_results": {"notes": ["By Löwdin's projections, As1's p orbital along the axis of Vzz holds 1.40 electrons, and the two across it 1.47 each on average; As2's p orbital along the axis of Vzz holds 1.40 electrons, and the two across it 1.48 each on average; As3's p orbital along the axis of Vzz holds 1.43 electrons, and the two across it 1.40 each on average. These counts move charge from anions to cations, so they compare only between sites with like neighbours, and to about 0.03 electron. In our tests an imbalance of under 0.2 electron followed the gradient poorly.", "Where the asymmetry is near 1, Vzz's sign and axis say little.", "The remaining notes are on the crystal's structure and ground state.", "The crystal's relaxation moved far from the starting structure.", "At its size, the gap in r²SCAN+rVV10 is typically 20 to 40% too narrow, by our tests, and can be under half the real one."]}, "run_times": {"this_property": ["r²SCAN+rVV10 single point with electric field gradients (16 atoms, 72 k-points): 27 s on 16 vCPUs (Intel Xeon).", "r²SCAN+rVV10 single point (16 atoms, 72 k-points): 31 s on 16 vCPUs (Intel Xeon).", "Together these used 15 vCPU-minutes."]}}